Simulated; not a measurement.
{"formula": "Nb2Ni3Ru3", "space_group": "Pmmm", "property": "phonon-limited electrical resistivity", "method": {"name": "An attempt at harmonic phonons and their coupling to each spin's electrons by linear response in PBEsol, without spin–orbit coupling", "program": "dft", "known_error": "It leaves out magnons and disorder of the spins, and in our tests it gave 0.24 to 0.79 times the measured resistivities of seven magnets that are ordered at 300 K, and Fe's current a polarisation of 21%, against 77% measured in a film (arXiv:2412.20531)."}, "notes": ["It's in PBEsol since we don't run r²SCAN's linear response on magnets."], "caution": "The crystal's structure or ground state is in some doubt; see the notes after the results.", "structure": {"cell": {"a": 3.775, "b": 3.831, "c": 7.362}, "sites": [["Nb", "2q", 0, 0, 0.2472], ["Ni", "1e", 0, 0.5, 0], ["Ni", "2t", 0.5, 0.5, 0.2451], ["Ru", "1b", 0.5, 0, 0], ["Ru", "1d", 0.5, 0, 0.5], ["Ru", "1g", 0, 0.5, 0.5]], "relaxed_in": "r²SCAN", "starting_structure": "a calculated one from the Alexandria database"}, "values": {"resistivity_300K_microohm_cm": null}, "ground_state": {"method": "r²SCAN", "program": "dft", "energy_above_hull_meV_per_atom": 3, "magnetic_order": "ferromagnetic", "kind_of_order_is_decided_in_this_method": false}, "notes_on_the_results": {"notes": ["No value is given. PBEsol loses its moments, so the response would be of another state than the ground state's. Either state may be the real one.", "The remaining notes are on the crystal's structure and ground state.", "The magnetic order is undecided, since the lowest states are too close to rank with confidence. DFT often gives a metal weak moments that the real one lacks, so this one's may not be real."]}, "run_times": {"this_property": ["PBEsol single point, 3 runs (8 atoms): from 10 s (90 k-points, spin-polarised) to 46 s (810 k-points, spin-polarised) on 4 vCPUs (Intel Xeon), summing to 80 s.", "PBEsol relaxation (8 atoms, 392 k-points, 6 steps): 22 s on 4 vCPUs (Intel Xeon).", "Together these used 6.8 vCPU-minutes."]}}